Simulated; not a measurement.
{"formula": "Mg5TiPt6", "space_group": "Immm", "property": "relaxed structure and formation energy", "method": {"name": "r²SCAN", "program": "our DFT code", "known_error": "On alloys and other crystals with few anions or none in our tests, it missed measured formation enthalpies by 0.05 eV per atom and volumes by 1.5% on average. Its competing phases and elements may have used any of our builds. Put on one zero, their energies agreed within 0.13 meV per atom in nine of ten, but about one magnetic run in fifty ended in another state."}, "notes": ["A learned potential took the relaxation's first steps, and DFT finished it. No distortion of lower symmetry was looked for, except any that an order of spins or orbitals brings, so the crystal may be unstable against one.", "The values with spin–orbit coupling rest on a further run, with no atom moved. All the others leave it out. In our tests on six compounds, our DFT code and VASP differed by 0.01 eV per atom on average in the coupling's effect on the formation energy.", "The hull is built from a list of measured and predicted phases of these elements, in the same method. Most of those were relaxed by a learned potential and then loosely by DFT, which in a few left the potential's cell as it was.", "In our tests the cohesive energies of 22 transition metals missed by 0.4 eV per atom on average, and a compound carries its elements' errors in proportion.", "The states at the Fermi level are averaged over about 0.1 eV.", "A label such as Mg1 counts that element's sites, in the structure's order.", "The formation energy is relative to hcp Mg, ω-Ti (lower in r²SCAN than its usual form) and fcc Pt.", "Our list of phases has no other structure of this formula, so none was compared."], "structure": {"cell": {"a": 4.208, "b": 7.075, "c": 12.505}, "sites": [["Mg", "2a", 0, 0, 0], ["Mg", "4i", 0, 0, 0.3272], ["Mg", "4j", 0.5, 0, 0.1619], ["Ti", "2d", 0.5, 0, 0.5], ["Pt", "4h", 0, 0.2333, 0.5], ["Pt", "8l", 0, 0.2586, 0.1647]], "relaxed_in": "r²SCAN", "before_relaxation": {"source": "a calculated one from the Alexandria database", "space_group": "Immm", "cell": {"a": 4.244, "b": 7.126, "c": 12.604}, "sites": [["Mg", "2a", 0, 0, 0], ["Mg", "4i", 0, 0, 0.3276], ["Mg", "4j", 0.5, 0, 0.1624], ["Ti", "2d", 0.5, 0, 0.5], ["Pt", "4h", 0, 0.2343, 0.5], ["Pt", "8l", 0, 0.2584, 0.1645]]}}, "values": {"formation_energy_eV_per_atom": -0.928, "energy_above_hull_meV_per_atom": 3, "cohesive_energy_eV_per_atom": 4.87, "band_gap_eV": 0.0, "states_at_fermi_level_per_eV_per_atom": 0.28, "unenhanced_sommerfeld_coefficient_mJ_per_K2_per_mol_of_atoms": 0.67, "density_g_per_cm3": 11.95, "volume_Å3_per_atom": 15.51, "magnetic_order": "none", "formation_energy_with_spin_orbit_eV_per_atom": -0.898, "band_gap_with_spin_orbit_eV": 0.0, "states_at_fermi_level_with_spin_orbit_per_eV_per_atom": 0.3, "dimensions_of_bonding": 3, "is_polar": false, "nearest_neighbours_Å": {"Ti–Pt": 2.67, "Mg–Pt": 2.71}, "neighbours": {"Mg1": "8 Pt (4 at 2.75 and 4 at 2.83 Å) and 4 Mg at 2.92 Å [cuboctahedron]", "Mg2": "8 Pt (4 at 2.71, 2 at 2.72 and 2 at 2.73 Å), 2 Mg at 2.95 Å and 2 Ti at 3.02 Å [cuboctahedron]", "Mg3": "8 Pt (2 at 2.76, 2 at 2.77 and 4 at 2.79 Å) and 4 Mg (2 at 2.92 and 2 at 2.95 Å) [cuboctahedron]", "Ti": "8 Pt (4 at 2.67 and 4 at 2.68 Å) and 4 Mg at 3.02 Å [cuboctahedron]", "Pt1": "2 Ti at 2.67 Å, 6 Mg (2 at 2.72, 2 at 2.77 and 2 at 2.83 Å) and 4 Pt at 2.94 Å", "Pt2": "1 Ti at 2.68 Å, 7 Mg at 2.71 to 2.79 Å and 4 Pt (2 at 2.94 and 2 at 3.00 Å)"}, "lowest_mixture_of_other_formulas": [{"formula": "MgPt", "space_group": "P4/mmm", "share_of_atoms": 0.667, "formation_energy_eV_per_atom": -0.912, "structure_is_by_analogy": true}, {"formula": "MgTiPt2", "space_group": "P4/mmm", "share_of_atoms": 0.333, "formation_energy_eV_per_atom": -0.97, "structure_is_from": "Alexandria"}], "energy_above_that_mixture_meV_per_atom": 3}, "notes_on_the_results": {"notes": ["The relaxed crystal is itself among the listed phases, one from Alexandria.", "No lower state came from starting with parallel or opposed spins."]}, "run_times": {"relaxation_and_ground_state": ["The learned potential PET-MAD, first guess at the structure, which DFT may not use (12 atoms): 14 s on 4 vCPUs (AMD EPYC).", "Our DFT code, r²SCAN single point, 8 runs (12 atoms): from 12 s (240 k-points, light settings) to 26 s (480 k-points) on 4 vCPUs (AMD EPYC), summing to 2.4 min.", "Our DFT code, r²SCAN single point, 4 runs (24 atoms, spin-polarised, light settings): from 21 s (96 k-points) to 26 s (144 k-points) on 16 vCPUs (AMD EPYC), summing to 92 s.", "Our DFT code, r²SCAN relaxation, 2 runs (12 atoms): 15 s (192 k-points, 6 steps) and 17 s (480 k-points, 5 steps) on 16 vCPUs (AMD EPYC).", "Our DFT code, r²SCAN single point with band energies (12 atoms, 240 k-points, bands at 192 k-points): 16 s on 16 vCPUs (AMD EPYC).", "Our DFT code, r²SCAN single point with density of states (12 atoms, 135 k-points, 1,080-point k-mesh for the density of states): 13 s on 16 vCPUs (AMD EPYC).", "Our DFT code, r²SCAN+SOC single point with density of states (12 atoms, 135 k-points, 1,080-point k-mesh for the density of states): 37 s on 16 vCPUs (AMD EPYC).", "Together these used 61 vCPU-minutes."]}}